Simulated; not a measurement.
{"formula": "GaV4Se8", "space_group": "F-43m", "property": "relaxed structure and ground state", "method": {"name": "optB88-vdW", "program": "VASP 6.6.1", "in_general": "The crystal is relaxed with density functional theory in VASP, a plane-wave PAW code, using optB88-vdW, a nonlocal van der Waals functional, with spin. DFT starts from a learned potential's guess (PET-MAD or PET-OMat) where that lies near the starting structure, and from the starting structure too where the guess goes far. A few collinear magnetic orders are tried wherever a moment survives, and the relaxation keeps the starting symmetry unless such an order lowers it. All this is at 0 K, for perfectly ordered crystals, without zero-point energy, spin–orbit coupling or a Hubbard U. VASP gives the energies, forces and stresses, and our own optimiser moves the atoms and the cell, with the stress corrected for the finite cutoff.", "caveats": ["This functional's exchange is a GGA's, which makes a magnetic insulator's gap far too narrow, or closes it. In our test rev-vdW-DF2 gave NiCl₂ 1.0 eV, where HSE06 gave 4.2.", "The ground state's runs didn't search the filling of the open d or f shell, so a state of lower energy, perhaps with a gap, may have been missed."]}, "notes": ["This functional's exchange is a GGA's, which makes a magnetic insulator's gap far too narrow, or closes it. In our test rev-vdW-DF2 gave NiCl₂ 1.0 eV, where HSE06 gave 4.2."], "structure": {"cell": {"a": 10.231}, "sites": [["Ga", "4a", 0, 0, 0], ["V", "16e", 0.396, 0.396, 0.396], ["Se", "16e", 0.1376, 0.1376, 0.1376], ["Se", "16e", 0.6315, 0.6315, 0.6315]], "relaxed_in": "optB88-vdW", "starting_structure": "a measured one from the Crystallography Open Database", "before_relaxation": {"space_group": "F-43m", "cell": {"a": 10.135}, "sites": [["Ga", "4a", 0, 0, 0], ["V", "16e", 0.3966, 0.3966, 0.3966], ["Se", "16e", 0.1363, 0.1363, 0.1363], ["Se", "16e", 0.6322, 0.6322, 0.6322]]}}, "values": {"volume_Å3_per_atom": 20.6, "density_g_per_cm3": 5.61, "formation_energy_eV_per_atom": -0.762, "band_gap_eV": 0.0, "magnetic_order": "ferromagnetic", "net_spin_moment_μB_per_formula_unit": 5.0, "largest_atomic_spin_moment_μB": 1.18}, "measured": ["Measured at an unlisted temperature: a = 10.135 Å (Haeuseler et al., International Journal of Inorganic Materials 3, 409, 2001; COD 1526225). The relaxed volume is 2.9% larger. In the measured cell, the relaxed fractional coordinates put every atom within 0.03 Å of its measured place."], "notes_on_the_results": {"notes": ["Relaxed GaV₄Se₈: space group F-43m, 13 atoms in the primitive cell, 20.60 Å³ per atom, 5.61 g/cm³", "Neighbours: Ga has 4 Se at 2.44 Å [GaSe₄ tetrahedron]. V has 6 Se (3 at 2.44 and 3 at 2.69 Å) and 3 V at 3.01 Å [VSe₆ octahedron, uneven bonds, angles 74 to 102°]. Se1 has 1 Ga at 2.44 Å and 3 V at 2.69 Å. Se2 has 3 V at 2.44 Å.", "Formation energy: −0.762 eV per atom, from α-Ga (space group Cmce), bcc V (space group Im-3m) and trigonal Se (space group P3_121).", "Magnetism: ferromagnetic, with a net moment of 5.00 μB per formula unit (μ₀M = 0.218 T). The moments within atomic spheres, whose radii are about 0.4 of each atom's shortest bond and so grow with it, are V 1.18, Se1 −0.05, Se2 −0.07 μB.", "This is the lowest state found from six collinear starts. On the structure relaxed from parallel spins, rougher runs with fewer k-points give the states these energies in meV per V, by the share of V–V pairs that are opposed: parallel, 0; none at 3.01 Å, 2/3 at 4.22 Å and 2/3 at 6.29 Å, +11.7; 2/3 at 3.01 Å, none at 4.22 Å and 2/3 at 6.29 Å (0.9 μB on V), +66; 2/3 at 3.01 Å, 2/3 at 4.22 Å and 2/3 at 6.29 Å (0.8 μB on V), +70. With the full k-points, and relaxed only where that promised a gain, the best other state lies 11.6 meV per V higher. The list leaves out further states, from +70 up.", "The V ions lie on a symmetry axis with their d level partly filled, and no run started from a Jahn–Teller distortion that alternates from ion to ion. So optB88-vdW could have missed a gap that needs such a distortion, or an order of the orbitals or charges.", "Band gap (optB88-vdW): none, as the valence and conduction bands overlap, by at least 0.08 eV. The density of states at the Fermi level, averaged over about 0.1 eV, is 0.13 per eV per atom. Its spin polarisation is 100%, in favour of the minority spin. It is a half-metal: the majority spin has a gap of 0.79 eV, with the Fermi level 0.32 eV above the gap's lower edge."]}, "run_times": {"this_calculation": ["VASP, optB88-vdW single point, 6 runs (13 atoms): from 50 s (16 k-points, spin-polarised, light settings) to 3.0 min (6×6×6 k-mesh, spin-polarised) on 16 vCPUs, summing to 11 min.", "VASP, optB88-vdW single point, 4 runs (26 atoms, spin-polarised): from 3.1 min (54 k-points, light settings) to 8.3 min (108 k-points) on 32 vCPUs (AMD EPYC), summing to 20 min.", "The learned potential PET-OMat, finite-difference Hessian to precondition DFT's relaxation (13 atoms): 10 s on 4 vCPUs (AMD EPYC).", "VASP, optB88-vdW relaxation (13 atoms, 4×4×4 k-mesh, spin-polarised, 4 steps): 7.3 min on 16 vCPUs (AMD EPYC).", "VASP, optB88-vdW single point with band energies (13 atoms, 6×6×6 k-mesh, bands at 80 k-points, spin-polarised): 8.1 min on 16 vCPUs (AMD EPYC).", "Together these used 18 vCPU-hours."]}}